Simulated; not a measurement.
{"formula": "ScCr2B6", "space_group": "Immm", "property": "plasma frequency and Fermi velocity", "method": {"name": "r²SCAN", "program": "The DFT code and BoltzTraP2 26.3.1", "known_error": "In our tests on 28 metals, its plasma frequencies missed the measured ones by 13% in the median and were mostly too high, most of all in the magnets Fe and FeSn, at 1.7 and 2.6 times the measured."}, "notes": ["BoltzTraP2 interpolated the bands from 999 irreducible k-points. The sums over the Fermi surface are at 300 K, without spin–orbit coupling. The plasma frequency is Drude's, unscreened. All electrons are taken to have one mean free path λ, which isn't calculated. Correlations that make electrons heavier are left out.", "These are the figures of the magnetic order that is given, and can change much with that order.", "The remaining notes are on the crystal's structure and ground state.", "r²SCAN puts the magnetic metals Cr, Fe and Co too low in energy beside many of their compounds, so one that has been made can seem unstable, most of all where that element is among its competing phases."], "caution": "The crystal's structure or ground state is in some doubt; see the notes after the results.", "values": {"plasma_frequency_eV": 3.33, "rms_fermi_velocity_1e5_m_per_s": 3.23, "resistivity_times_mean_free_path_1e-16_ohm_m2": 15.2, "lowest_plasma_frequency_eV": 2.7, "highest_plasma_frequency_eV": 3.77, "resistivity_times_mean_free_path_along_best_axis_1e-16_ohm_m2": 12.1, "resistivity_times_mean_free_path_along_worst_axis_1e-16_ohm_m2": 23.3}, "structure": {"cell": {"a": 3.01, "b": 6.365, "c": 8.242}, "sites": [["Sc", "2a", 0, 0, 0], ["Cr", "4j", 0.5, 0, 0.3469], ["B", "4h", 0, 0.1485, 0.5], ["B", "8l", 0, 0.2418, 0.3052]], "relaxed_in": "r²SCAN", "starting_structure": "a calculated one from the Alexandria database"}, "ground_state": {"method": "r²SCAN", "program": "dft", "energy_above_hull_meV_per_atom": 105, "magnetic_order": "antiferromagnetic", "kind_of_order_is_decided_in_this_method": false}, "notes_on_the_results": {"notes": ["The plasma frequency is 3.77 eV along c, 3.44 along a and 2.70 along b, with a root mean square of 3.33. On their own k-mesh, these sums have 0.36 states per eV and atom at the Fermi level.", "The resistivity times λ is 12.1 × 10⁻¹⁶ Ω m² along c, 13.9 along a and 23.3 along b, with a harmonic mean of 15.2.", "The remaining notes are on the crystal's structure and ground state.", "The magnetic order is undecided, since the lowest states are too close to rank with confidence. DFT often gives a metal weak moments that the real one lacks, so this one's may not be real."]}, "run_times": {"this_property": ["r²SCAN single point with band energies, 6 runs (18 atoms, 576 k-points, spin-polarised): from 26 s (bands at 149 k-points) to 86 s (bands at 500 k-points) on 16 vCPUs, summing to 4.8 min.", "BoltzTraP2, band interpolation and Boltzmann transport, 3 runs (18 atoms, 12 bands): from 5 s (149 irreducible k-points) to 11 s (999 irreducible k-points) on 4 vCPUs (Intel Xeon), summing to 22 s.", "Together these used 79 vCPU-minutes."]}}